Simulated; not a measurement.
{"formula": "C8H6Cl2CuN2", "space_group": "C2/m", "property": "Bader charges", "method": {"name": "r²SCAN+rVV10, with Bader's analysis of the density", "program": "our DFT code", "known_error": "In our tests on over 100 crystals, our DFT code's and VASP's mean charges of an element differed by 0.01 e in the median, and by about 0.3 e at most, in perchlorates, where our DFT code's match a calculation with all the electrons."}, "notes": ["Sites are numbered by element in the order of the structure's list, and are given only where an element's atoms differ by 0.05 e or more.", "A Bader charge is not an oxidation state: in a salt it's usually smaller, and in an alloy it also counts how the atoms share the space.", "Our own script averages the atoms' charges, and gives any maximum of the density on a bond between two like atoms of a non-metal or metalloid to those atoms.", "The remaining notes are on the crystal's structure and ground state.", "r²SCAN binds monovalent Cu in halides too weakly against divalent Cu and the metal, by 0.3 to 0.5 eV for each Cu atom in our tests against measurement. So it makes the real CuCl, CuBr and CuI unstable, and halides with less Cu too stable.", "Without a U, the gap in r²SCAN+rVV10 of a compound with moments on an open d shell can be several times too narrow.", "r²SCAN+rVV10 can choose the wrong magnetic order, or give one to a crystal that really has none."], "structure": {"cell": {"a": 12.676, "b": 6.903, "c": 9.74, "beta": 106.98}, "sites": [["Cu", "4i", 0.0436, 0, 0.3444], ["C", "8j", 0.0241, 0.3961, 0.7785], ["C", "8j", 0.0896, 0.2974, 0.8993], ["C", "8j", 0.1097, 0.3981, 0.4388], ["C", "8j", 0.151, 0.3982, 0.0167], ["N", "8j", 0.0423, 0.2969, 0.3351], ["H", "8j", 0.0878, 0.1408, 0.9001], ["H", "8j", 0.1643, 0.3211, 0.5285], ["H", "8j", 0.1981, 0.3203, 0.1113], ["Cl", "4i", 0.1314, 0, 0.6287], ["Cl", "4i", 0.1843, 0, 0.2479]], "relaxed_in": "r²SCAN+rVV10", "starting_structure": "a measured one from the Crystallography Open Database"}, "values": {"mean_charges_e": {"Cu": 1.03, "C": 0.27, "N": -1.28, "H": 0.11, "Cl": -0.63}, "charges_of_unlike_sites_e": {"C1": 0.49, "C2": 0.0, "C3": 0.59, "C4": -0.02, "H1": 0.06, "H2": 0.16, "H3": 0.12}, "mean_basin_volumes_Å3": {"Cu": 11.0, "C": 9.6, "N": 12.0, "H": 5.3, "Cl": 29.8}}, "ground_state": {"method": "r²SCAN+rVV10", "program": "our DFT code", "energy_above_hull_meV_per_atom": 249, "magnetic_order": "antiferromagnetic"}, "run_times": {"this_property": ["Our DFT code, r²SCAN+rVV10 single point with Bader charges (76 atoms, 60 k-points, spin-polarised): 2.2 min on 16 vCPUs (AMD EPYC)."]}}